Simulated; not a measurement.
{"formula": "SrCr4Se8", "space_group": "R-3m", "property": "band gap", "method": {"name": "HSE06, without phonons or spin–orbit coupling", "program": "dft", "known_error": "In our tests HSE06 left no gap in two magnets that are measured to have one of about 1 eV or more."}, "notes": ["The calculation keeps the crystal's symmetry, so it could miss a gap that needs orbitals or charges to order, or atoms to pair.", "The remaining notes are on the crystal's structure and ground state.", "Without a U, r²SCAN+rVV10 can turn an insulating sulfide or selenide with moments into a metal, as r²SCAN did GaV₄S₈ in our tests, though most such metals had no gap in HSE06 either.", "r²SCAN+rVV10 can give a metal moments that are too large, or that the real one lacks, and can choose the wrong order."], "caution": "The crystal's structure or ground state is in some doubt; see the notes after the results.", "values": {"band_gap_eV": 0.0}, "structure": {"cell": {"a": 7.122, "c": 21.967}, "sites": [["Sr", "3a", 0, 0, 0], ["Cr", "3b", 0, 0, 0.5], ["Cr", "9d", 0.5, 0, 0.5], ["Se", "6c", 0, 0, 0.2334], ["Se", "18h", 0.1642, 0.8358, 0.5656]], "relaxed_in": "r²SCAN+rVV10", "starting_structure": "a calculated one from the Alexandria database"}, "ground_state": {"method": "r²SCAN+rVV10", "program": "dft", "energy_above_hull_meV_per_atom": 42, "band_gap_eV": 0.0, "magnetic_order": "ferromagnetic", "kind_of_order_is_decided_in_this_method": false}, "notes_on_the_results": {"notes": ["Neither spin has a gap at the Fermi level in HSE06.", "The remaining notes are on the crystal's structure and ground state.", "The magnetic order is undecided, since the lowest states are too close to rank with confidence."]}, "run_times": {"this_property": ["HSE06 single point with band energies (13 atoms, 4×4×4 k-mesh, bands at 8 k-points, spin-polarised): 9.1 min on 16 vCPUs (AMD EPYC).", "HSE06 single point with band energies (13 atoms, 4×4×4 k-mesh, bands at 8 k-points, spin-polarised): 6.2 min on 32 vCPUs (AMD EPYC).", "PBEsol+U single point, 6 runs (13 atoms, 2×2×2 k-mesh, spin-polarised): 9 to 15 s each on 4 vCPUs (AMD EPYC), summing to 74 s.", "PBEsol+U search for the lowest filling of the orbitals (13 atoms, 2×2×2 k-mesh, spin-polarised, light settings): 13 s on 4 vCPUs (AMD EPYC).", "Together these used 5.8 vCPU-hours."]}}